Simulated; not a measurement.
{"formula": "PrB2C2", "space_group": "P4/mbm", "property": "optical response and colour of a metal", "method": {"name": "r²SCAN", "program": "our DFT code", "known_error": "In our tests on 21 metals, its reflectance near 633 nm missed the measured one by 4 percentage points in the median, but by 19 to 28 in copper, TiN and AuAl₂, and in an earlier test by 38 in VN."}, "notes": ["The spectrum is that of independent particles, without local fields or spin–orbit coupling. The free electrons' damping isn't calculated, but taken as 0.1 eV. The transitions between bands are smeared by 0.1 eV, and their lifetimes, which would smooth peaks and dips, are left out.", "A reflectance is a flat surface's at normal incidence, and the colour is that of its mirror reflection in daylight. They and ε are means over polarisations. The film is free-standing and has that mean ε, and the sunlight is AM1.5G. The sphere is far smaller than the wavelength, and a value for a range is a mean over photon energy. The dip is the lowest clear local minimum from 390 to 750 nm, and its place is only rough.", "The 4f electrons of Pr are held in the core, so every transition from or to them is missing.", "The lowest plasmon is taken as the first energy at which ε₁ rises through zero with an ε₂ under 2, or under 5 if that zero is sharp. The strongest peak of energy loss can lie far higher.", "The remaining notes are on the crystal's structure and ground state.", "Pr is calculated as trivalent, with its 4f electrons held in the core, so their moment and levels are left out. Its PAW file is pslibrary's, regenerated with an added f projector that was set by agreement with VASP."], "structure": {"cell": {"a": 5.39, "c": 3.897}, "sites": [["Pr", "2a", 0, 0, 0], ["B", "4h", 0.138, 0.638, 0.5], ["C", "4h", 0.3393, 0.8393, 0.5]], "relaxed_in": "r²SCAN", "starting_structure": "a measured one from the Crystallography Open Database"}, "values": {"unscreened_plasma_energy_of_free_electrons_eV": 5.09, "least_unscreened_plasma_energy_over_polarisations_eV": 4.78, "polarisation_of_plasmon_and_onset": "across c", "lowest_plasmon_eV": 1.51, "interband_onset_eV": null, "width_of_clear_window_above_plasmon_eV": 0.0, "reflectance_percent": {"450 nm": 24, "550 nm": 23, "633 nm": 30, "650 nm": 31}, "permittivity_at_633_nm": {"ε1": 1.1, "ε2": 5.7}, "dip_in_reflectance": {"wavelength_nm": 520, "reflectance_percent": 19}, "interband_ε2": {"0.5 eV": 13, "0.75 eV": 12, "1 eV": 4.4, "1.25 eV": 2.3, "1.5 eV": 2.0, "2 eV": 5.3, "3 eV": 3.9, "5 eV": 4.9}, "colour_CIELAB": {"L*": 57, "a*": 10, "b*": 2, "C*": 10}, "sunlight_absorbed_by_an_opaque_piece_percent": 52, "daylight_through_a_10_nm_film_percent": 63, "width_of_hyperbolic_range_eV": 0.0, "absorption_of_a_small_sphere_in_water_um2_per_um3": {"400 to 700 nm": 21, "700 to 1350 nm": 19}, "mean_interband_ε2_from_800_to_2500_nm": 6.8}, "ground_state": {"method": "r²SCAN", "program": "our DFT code", "energy_above_hull_meV_per_atom": 0, "magnetic_order_without_4f_moments": "none"}, "notes_on_the_results": {"notes": ["The free electrons' plasma energy is 5.09 eV (5.2 across c and 4.8 along c). The plasmon is given for light polarised across c, since no other principal axis has a lower one. With the transitions between bands, the lowest plasmon lies at 1.51 eV, where that polarisation's ε₁ rises through zero and ε₂, with the free electrons' part, is 2.5. With such a loss a zero counts only if its width is under a fifth of its energy, and this one's width is 0.19 eV, which depends on the assumed damping. By axis, the lowest plasmons are: 1.51 eV across c and none under 8 eV (a zero at 1.99 eV is too damped) along c.", "Up to 8 eV, the mean ε₂ of the transitions between bands has 5 peaks, of which the lowest in energy and the most prominent are 17 at 0.6 eV, 5.3 at 1.9 eV, 7.0 at 3.7 eV and 7.0 at 6.1 eV. For light polarised across c, the ε₂ of the transitions between bands is already over 1 at 0.3 eV, the lowest energy that is looked at, so no onset is given. It is over 1 at the plasmon, so no clear window, in which it would stay under 1, opens there.", "At 633 nm, by axis, ε is 1.8 + 6.5i across c and −0.24 + 4.1i along c.", "Between 0.5 and 5 eV, a small sphere of it in water absorbs with its most prominent peak at 1.39 eV, where its cross-section for each volume is 50 μm² per μm³ and ε is −3.3 + 2.1i for the polarisation that absorbs most. The sphere's plasmon needs ε₁ near −3.5 and a small ε₂.", "From 1.52 eV to 1.98 eV, ε₁ is negative for one polarisation and positive for another, and that is the widest of several such stretches. But to count as hyperbolic it has to be larger in size than ε₂ in both, and no such range is 0.05 eV wide. Within that stretch it comes nearest at 1.64 eV, where ε is 3.0 + 4.4i across c and −3.6 + 3.6i along c."]}, "run_times": {"this_property": ["Our DFT code, r²SCAN single point with independent-particle optics (10 atoms, 504 k-points, 48 empty bands): 4.0 min on 4 vCPUs (AMD EPYC)."]}}